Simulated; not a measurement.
{"formula": "La3Co2In4", "space_group": "P-6", "property": "altermagnetism and spin splitting", "method": {"name": "r²SCAN", "program": "dft", "known_error": "Its classing of a given order agreed with a second analysis for all 137 antiferromagnets in our tests, so it is as sure as the calculated order and structure."}, "notes": ["The remaining notes are on the crystal's structure and ground state.", "r²SCAN puts the magnetic metals Cr, Fe and Co too low in energy beside many of their compounds, so one that has been made can seem unstable, most of all where that element is among its competing phases.", "r²SCAN can give a metal moments that are too large, or that the real one lacks, and can choose the wrong order."], "caution": "The crystal's structure or ground state is in some doubt; see the notes after the results.", "structure": {"cell": {"a": 8.066, "c": 3.951}, "sites": [["La", "3j", 0.0315, 0.427, 0], ["Co", "1a", 0, 0, 0], ["Co", "1d", "1/3", "2/3", 0.5], ["In", "1f", "2/3", "1/3", 0.5], ["In", "3k", 0.2428, 0.2444, 0.5]], "relaxed_in": "r²SCAN", "starting_structure": "a guess, made by putting other elements into another crystal's structure, and relaxing or resizing it with learned potentials"}, "values": {"is_altermagnet": false, "largest_spin_moment_within_a_sphere_μB": 1.81}, "ground_state": {"method": "r²SCAN", "program": "dft", "energy_above_hull_meV_per_atom": 144, "magnetic_order": "antiferromagnetic"}, "notes_on_the_results": {"notes": ["In the calculated order, spins are parallel out to 3.95 Å, and opposed in 2/3 of the Co1–Co2 pairs at 5.06 Å. An element's sites are numbered as they come in the structure. The real crystal's pattern can be another.", "It isn't an altermagnet, since a translation takes one spin's atoms to the other's, which makes the two spins' bands the same at every k-point. None of the orders that were searched is one.", "The remaining notes are on the crystal's structure and ground state.", "In its magnetic order, a distortion shifts atoms by up to 0.02 Å, which is averaged out in the structure that is given."]}}